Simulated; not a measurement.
{"fragment": "H", "formula": "H", "covered_by": "CO*, 8 in the cell, or 7.3 a nm²", "face": "Ir(211)", "about": "Part of a network of reactions for the thermal atomic layer deposition of Ir on itself. The slab was cut from the crystal at rev-vdW-DF2's lattice (a = 3.859 Å), and is 8.5 Å thick, with its lowest 50% of atoms held. It has (111) terraces three atoms wide, between (100) steps. In rev-vdW-DF2's tests of this slab with Cl, CO and an adatom, a finer k-mesh than the energies' moved an energy of adsorption by up to 0.008 eV (0.4%), a wider cell (where the site was the same) by 0.009 eV (0.5%), and more held layers by 0.02 eV (1.2%), where the percentages are of those energies' mean size.", "method": "Plane-wave PAW DFT in our DFT code. rev-vdW-DF2 made the structures and vibrations, from starts that learned potentials proposed, and r²SCAN+rVV10, optB88-vdW and RPBE are single points on those structures. optB88-vdW is close kin to rev-vdW-DF2, so their agreement shows little. RPBE has no dispersion, so it binds large fragments too weakly, to the slab and to each other. A star marks what is adsorbed. Energies are electronic, with no zero-point energy unless they say so. PET-MAD ran with D3 dispersion. The slab is Ir72, with its lowest 36 atoms held, in a cell of 1.09 nm² by 25 Å, with a dipole correction. Its k-mesh is 2×2 shifted for structures and 3×3 shifted for energies, which are extrapolated from a Gaussian smearing of 0.2 eV. Each energy had a search for lower electronic states. rev-vdW-DF2's also tested for a magnet, and the other methods have spin only where it found one. In a bond or a structure the slab's atoms are marked (s) and the layer's (l), and z is from the slab's highest atom under the layer alone. Atoms count as bonded within 1.22 times the sum of their covalent radii plus 0.1 Å, and hollows of different stacking aren't told apart. Wavenumbers are with the slab held still, so by the reduced mass the stretch of a bond to one of its atoms is too low, by up to about half where that atom is much the lighter. The layer is held still too, so the stretch of a heavy atom's bond to one of its light atoms can be several times too low. The layer's copies are spectators, and whatever the equation names is added to them. Every structure has that same count, which stay whole on the slab but are arranged anew, and its energy is taken against the layer alone, as its own search arranged it, which needn't be the lowest way. What is added can squeeze the spectators into the rest of a small cell, which can cost more than on a wide face at this coverage. Only a metal atom that is added, bare or in a complex, may bond to spectators, and not if one of its ligands is their like. Any other bond to one counts as another species, and so as another step. Whether such a layer would form, or last at a process's temperature, isn't tested here.", "the_layer_alone_in_rev-vdW-DF2": {"copies_by_their_bonds": {"C to 1 Ir": 8}}, "known_errors": ["Against 9 binding energies of H, O and small molecules on Ru, Rh and Ir, derived from measurements, the mean absolute error was 0.33 eV (29% of the mean size) in rev-vdW-DF2, 0.49 (43%) in r²SCAN+rVV10, 0.33 (29%) in optB88-vdW and 0.29 (25%) in RPBE. In rev-vdW-DF2, all of them were too strong. RPBE's error is mostly that of NH₃ and two alkanes, which it binds too weakly or not at all. In rev-vdW-DF2, 7 differences between them of over 0.2 eV (0.61 on average) were 25% off, and 100% had the right sign. So rev-vdW-DF2 missed our pass mark (0.2 eV and 25%, with differences under 50% off and 85% right in sign). Trends between faces are barely tested. No measured case had a halogen, a precursor or a large ligand, or was on Mo or a compound.", "That check is of clean faces. Among spectators only two values were checked, water's binding among O on Ru and CO's barrier to burning among O on Rh (with 0.44 of a layer, against the measured 0.5), and the mean absolute error was 0.18 eV (20% of the mean size) in rev-vdW-DF2, 0.33 (37%) in r²SCAN+rVV10, 0.18 (21%) in optB88-vdW and 0.27 (30%) in RPBE. These are too few for a pass.", "A lower arrangement may exist. A fragment that is no step's reactant has seldom had such a start.", "Of 161 random states and tops on covered faces, a search twice as long from another seed found one lower by over 0.1 eV for 29 (18%), by 1.12 eV at most, and only a higher one for 25. It found one for 1 of the 2 that had none.", "In 14 random cases with no spin in the narrower cells, VASP's r²SCAN+rVV10 gave the saddles' heights over their two ends within 0.008 eV of this program's on average (1.0% of their mean size), and 0.04 eV at worst."], "search": "The learned potential PET-MAD relaxed 68 starts, and then 32 changes to the lowest. Some were set aside, as it bonded to a spectator (10 starts). Another learned potential relaxed the lowest again. DFT relaxed 5 of the proposed structures.", "reaction": "0.5 H2(g) → H*", "its_energy_eV": {"covered": {"rev-vdW-DF2": -0.5, "r²SCAN+rVV10": -0.66, "optB88-vdW": -0.44, "RPBE": -0.32, "range": "0.34 eV, 71% of their mean size (0.22 eV without RPBE)", "signs": "agree"}, "clean": {"rev-vdW-DF2": -0.77, "r²SCAN+rVV10": -0.91, "optB88-vdW": -0.71, "RPBE": -0.65}}, "rise_from_the_clean_face_eV": {"rev-vdW-DF2": 0.26, "r²SCAN+rVV10": 0.25, "optB88-vdW": 0.28, "RPBE": 0.32, "range": "0.07 eV, 25% of their mean size (0.03 eV without RPBE)", "signs": "agree"}, "in_rev-vdW-DF2": {"bonded": "H to 2 Ir", "bonded_on_the_clean_face": "H to 2 Ir", "bonds_to_the_slab_Å": {"H1–Ir(s)": [1.77, 1.8]}, "bader_charge_e": -0.11, "work_function_eV": {"the_layer_alone": 6.34, "with_it": 6.34}, "wavenumbers_cm-1": "560 876 1462", "to_the_nearest_spectators_Å": ["H1–C(l) 2.78", "H1–C(l) 2.98", "H1–C(l) 3.10"], "structure_Å": "H1 0.00 0.00 0.19; Ir(s) 0.36 0.45 -1.51; Ir(s) -1.10 -1.36 -0.12; C(l) 2.48 0.80 1.14; C(l) -2.52 0.43 1.73; C(l) 0.76 -2.56 1.77"}, "run_times": ["a search for a fragment's layers with the learned potential PET-MAD (116 atoms): 2,679 s on 16 vCPUs (AMD EPYC).", "anneals by molecular dynamics, and relaxations with a learned potential, and not DFT (88 atoms): 122 s on one shared H100.", "relaxations with a learned potential, and not DFT, 2 runs (88 to 89 atoms): 2 s each on one shared H100.", "rev-vdW-DF2 relaxation of a slab in our DFT code, 10 runs (88 to 89 atoms): 124 to 389 s each on 16 vCPUs (AMD EPYC, Intel Xeon).", "rev-vdW-DF2 single point on a slab in our DFT code, with a search for lower electronic states, 5 runs (88 to 89 atoms): 34 to 766 s each on 16 vCPUs (AMD EPYC, Intel Xeon).", "a search for a fragment's poses with the learned potential PET-MAD (73 atoms): 38 s on 16 vCPUs (AMD EPYC).", "a search for a fragment's poses among spectators with the learned potential PET-MAD (89 atoms): 371 s on 16 vCPUs (Intel Xeon).", "r²SCAN+rVV10 single point on a slab in our DFT code, with a search for lower electronic states, 3 runs (88 to 89 atoms): 222 to 312 s each on 16 vCPUs (AMD EPYC, Intel Xeon).", "optB88-vdW single point on a slab in our DFT code, with a search for lower electronic states, 3 runs (88 to 89 atoms): 70 to 189 s each on 16 vCPUs (AMD EPYC, Intel Xeon).", "RPBE single point on a slab in our DFT code, with a search for lower electronic states, 3 runs (88 to 89 atoms): 64 to 105 s each on 16 vCPUs (AMD EPYC, Intel Xeon).", "rev-vdW-DF2 force constants of an adsorbate by finite differences in our DFT code (89 atoms): 120 s on 16 vCPUs (AMD EPYC)."]}